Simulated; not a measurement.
{"formula": "Ti2NbGe2", "space_group": "P4/mbm", "property": "electric field gradients and quadrupole couplings", "method": {"name": "r²SCAN", "program": "dft", "known_error": "In our tests on 74 crystals, 83 quadrupole couplings of various elements lay typically 10% from the measured ones, and within 25% four times in five, though small ones can be far off."}, "notes": ["The gradients are for atoms at rest. Vzz is the tensor's principal value of largest size. A coupling is the size of eQVzz/h, for the isotope's tabulated quadrupole moment Q (Stone, IAEA, INDC(NDS)-0833, 2021)."], "caution": "Some of these results are doubtful; see the notes after them.", "structure": {"cell": {"a": 6.821, "c": 3.471}, "sites": [["Ti", "4g", 0.1709, 0.6709, 0], ["Nb", "2b", 0, 0, 0.5], ["Ge", "4h", 0.3694, 0.8694, 0.5]], "relaxed_in": "r²SCAN", "starting_structure": "a calculated one from the Open Quantum Materials Database"}, "values": {"sites": {"Ti": {"Vzz_1e21_V_per_m2": -1.83, "asymmetry": 0.25, "isotope": "49Ti", "quadrupole_coupling_size_MHz": 10.9, "highest_NQR_line_MHz": 2.33}, "Nb": {"Vzz_1e21_V_per_m2": -1.33, "asymmetry": 0.0, "Vzz_axis": "along c", "isotope": "93Nb", "quadrupole_coupling_size_MHz": 10.3, "highest_NQR_line_MHz": 1.71}, "Ge": {"Vzz_1e21_V_per_m2": -6.82, "asymmetry": 0.73, "isotope": "73Ge", "quadrupole_coupling_size_MHz": 32.3, "highest_NQR_line_MHz": 5.15}}}, "ground_state": {"method": "r²SCAN", "program": "dft", "energy_above_hull_meV_per_atom": 19, "magnetic_order": "none"}, "notes_on_the_results": {"notes": ["By Löwdin's projections, Nb's d orbitals hold 4.40 electrons, and dxy + dx²−y² − (dxz + dyz)/2 − dz² is −0.02, with z along the axis of Vzz. These counts move charge from anions to cations, so they compare only between sites with like neighbours, and to about 0.03 electron. A positive imbalance makes Vzz more positive, but uneven p orbitals, which aren't counted, often outweigh it.", "At Ti and Ge, a coarser mesh of k-points may change the gradient by up to a quarter, or by 0.04 × 10²¹ V/m² where it is small."]}, "run_times": {"this_property": ["r²SCAN single point with electric field gradients (10 atoms, 2,304 k-points): 16 s on 16 vCPUs (AMD EPYC).", "r²SCAN single point with electric field gradients (10 atoms, 1,152 k-points): 32 s on 4 vCPUs (AMD EPYC).", "r²SCAN single point (10 atoms, 500 k-points): 23 s on 4 vCPUs (AMD EPYC).", "Together these used 7.9 vCPU-minutes."]}}